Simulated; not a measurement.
{"formula": "Hf4GaC3", "space_group": "P6_3/mmc", "property": "optical response and colour of a metal", "method": {"name": "r²SCAN", "program": "dft", "known_error": "In our tests on 21 metals, its reflectance near 633 nm missed the measured one by 4 percentage points in the median, but by 19 to 28 in copper, TiN and AuAl₂, and in an earlier test by 38 in VN."}, "notes": ["The spectrum is that of independent particles, without local fields or spin–orbit coupling. The free electrons' damping isn't calculated, but taken as 0.1 eV. The transitions between bands are smeared by 0.1 eV, and their lifetimes, which would smooth peaks and dips, are left out.", "A reflectance is a flat surface's at normal incidence, and the colour is that of its mirror reflection in daylight. They and ε are means over polarisations. The film is free-standing and has that mean ε, and the sunlight is AM1.5G. The sphere is far smaller than the wavelength, and a value for a range is a mean over photon energy.", "The lowest plasmon is taken as the first energy at which ε₁ rises through zero with an ε₂ under 2, or under 5 if that zero is sharp. The strongest peak of energy loss can lie far higher. Over 8 eV ε₁ often grazes zero, so the plasmon can be many eV wide, and another zero could have counted. Its energy hasn't been tested against measurement."], "structure": {"cell": {"a": 3.295, "c": 24.458}, "sites": [["Hf", "4e", 0, 0, 0.1591], ["Hf", "4f", "1/3", "2/3", 0.0529], ["Ga", "2c", "1/3", "2/3", 0.25], ["C", "2a", 0, 0, 0], ["C", "4f", "1/3", "2/3", 0.6117]], "relaxed_in": "r²SCAN", "starting_structure": "a calculated one from the Open Quantum Materials Database"}, "values": {"unscreened_plasma_energy_of_free_electrons_eV": 3.46, "least_unscreened_plasma_energy_over_polarisations_eV": 1.69, "polarisation_of_plasmon_and_onset": "across c", "lowest_plasmon_eV": 20.44, "interband_onset_eV": null, "reflectance_percent": {"450 nm": 44, "550 nm": 50, "633 nm": 54, "650 nm": 53}, "permittivity_at_633_nm": {"ε1": 3.9, "ε2": 23}, "interband_ε2": {"0.5 eV": 33, "0.75 eV": 25, "1 eV": 20, "1.25 eV": 21, "1.5 eV": 20, "2 eV": 22, "3 eV": 11, "5 eV": 8.3}, "colour_CIELAB": {"L*": 76, "a*": 2, "b*": 6, "C*": 7}, "sunlight_absorbed_by_an_opaque_piece_percent": 49, "daylight_through_a_10_nm_film_percent": 26, "width_of_hyperbolic_range_eV": 0.0, "absorption_of_a_small_sphere_in_water_um2_per_um3": {"400 to 700 nm": 16, "700 to 1350 nm": 5.6}, "mean_interband_ε2_from_800_to_2500_nm": 23}, "ground_state": {"method": "r²SCAN", "program": "dft", "energy_above_hull_meV_per_atom": 0, "magnetic_order": "none"}, "notes_on_the_results": {"notes": ["The free electrons' plasma energy is 3.46 eV (4.1 across c and 1.7 along c). The plasmon is given for light polarised across c, where the crystal conducts best. That polarisation's ε₁ first rises through zero at 1.05 eV, but with an ε₂ of 18 that is too damped to count as a plasmon. The lowest zero that is sharp, or has little loss, is the plasmon at 20.44 eV.", "For light polarised across c, the ε₂ of the transitions between bands is already over 1 at 0.3 eV, the lowest energy that is looked at, so no onset is given. A clear window, in which it stays under 1 just above the plasmon, is looked for only where the plasmon lies under 5 eV.", "The absorption of a small sphere of it in water has no strong, clear peak between 0.5 and 5 eV, but rises to 46 μm² per μm³ by 5 eV. The sphere's plasmon needs ε₁ near −3.5 and a small ε₂.", "From 0.3 eV, the lowest energy that is looked at, to 1.04 eV, ε₁ is negative for one polarisation and positive for another, and that is the widest of several such stretches. But to count as hyperbolic it has to be larger in size than ε₂ in both, and no such range is 0.05 eV wide. Within that stretch it comes nearest at 0.66 eV, where ε is −19 + 33i across c and 17 + 29i along c."]}, "run_times": {"this_property": ["r²SCAN single point with independent-particle optics (16 atoms, 338 k-points, 111 empty bands): 79 min on 4 vCPUs (AMD EPYC)."]}}